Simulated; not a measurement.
{"formula": "Na10EuSn12", "space_group": "I-43m", "property": "band gap and magnetic moments under pressure", "method": {"name": "r²SCAN, from cells of slightly less and more volume with the shape and atoms relaxed, at 0 K", "program": "dft", "known_error": "In our tests of r²SCAN on nine mostly stiff crystals without moments, the gap's dE/d ln V was on average 1.0 eV from the measured one and its dE/dP 7 meV per GPa, though a soft crystal's error per GPa can be many times that, and those tests say nothing of a magnet's slopes."}, "notes": ["The slopes leave out spin–orbit coupling, which can change them.", "The remaining notes are on the crystal's structure and ground state.", "r²SCAN puts Eu's filled 4f levels too high, which narrows the gap of a compound of divalent Eu or closes it, and its volume can be 5% too small.", "With spin–orbit coupling a gap in r²SCAN is usually too narrow, so it needn't be nearer the real one than the gap without.", "r²SCAN can choose the wrong magnetic order, or give one to a crystal that really has none."], "caution": "Some of these results are doubtful; see the notes after them.", "values": {"gap_slope_with_pressure_meV_per_GPa": 13.1, "gap_slope_with_log_volume_eV": -0.31, "least_direct_gap_slope_with_log_volume_eV": -0.31, "log_moment_slope_with_log_volume": -0.01, "hydrostatic_bulk_modulus_GPa": 23.5}, "structure": {"cell": {"a": 11.233}, "sites": [["Na", "8c", 0.1942, 0.1942, 0.1942], ["Na", "12d", 0.25, 0.5, 0], ["Eu", "2a", 0, 0, 0], ["Sn", "24g", 0.0912, 0.0912, 0.7211]], "relaxed_in": "r²SCAN", "starting_structure": "a measured one from the Crystallography Open Database"}, "ground_state": {"method": "r²SCAN", "program": "dft", "energy_above_hull_meV_per_atom": 0, "band_gap_eV": 0.61, "band_gap_with_spin_orbit_eV": 0.38, "magnetic_order": "antiferromagnetic"}, "notes_on_the_results": {"notes": ["With 2% less and more volume (steps of 0.02 in ln V), and the shape and atoms relaxed, in the same magnetic order, the pressure changes by +0.49 and −0.45 GPa, which is a bulk modulus of 23.5 GPa.", "The r²SCAN gap changes by +6 meV when squeezed and by −6 meV when stretched, so dE/d ln V is −0.31 eV and dE/dP is 13.1 meV per GPa.", "The least direct gap changes by +6 meV when squeezed and by −6 meV when stretched, so its dE/d ln V is −0.31 eV and its dE/dP is 13.3 meV per GPa.", "The integral of the spin density's size, which is 0.32 μB per atom, changes by +0.02% when squeezed and by −0.02% when stretched, so d ln m/d ln V is −0.01.", "A slope of under 1 eV in the volume is within the method's error, so even its sign is unsure.", "The remaining notes are on the crystal's structure and ground state.", "The spins lie 9.7 Å or more apart and hardly couple, so they would be paramagnetic at all but the lowest temperatures.", "The ground state's band edges weren't searched for again with spin–orbit coupling, so its gap with that may be too wide.", "At its size, the gap in r²SCAN is typically 20 to 40% too narrow, by our tests, and can be under half the real one."]}, "run_times": {"this_property": ["r²SCAN relaxation in a fixed cell, 3 runs (46 atoms, 32 k-points, spin-polarised): from 61 s (2 steps) to 1.9 min (4 steps) on 16 vCPUs (AMD EPYC), summing to 3.9 min.", "r²SCAN single point with band energies, 3 runs (46 atoms, 32 k-points, bands at 22 k-points, spin-polarised): 1.8 to 2.8 min each on 16 vCPUs (AMD EPYC), summing to 7.0 min.", "Together these used 2.9 vCPU-hours."]}}